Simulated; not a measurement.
{"material": "amorphous SiO₂/largely crystalline HfO₂ with an oxide layer of 75% Ga and 25% Mo", "family": "dipole layers between amorphous silica and largely crystalline hafnia", "design": {"dopant": "Mo", "codopant": "Ga", "share": 75}, "added_cations_1e14_per_cm2": {"Ga": 5.44, "Mo": 1.81}, "method": "Learned potentials made this structure. NEP89 quenched the two films, and PET-MAD relaxed them, and then, with every mass set to 25 u, melted the middle of the stack at 5000 K, held it at 3200 K for 4.5 ps, cooled it to 1400 K in 9 ps and then to 100 K, and relaxed it. r²SCAN at 500 eV (PAW, Γ point, dipole correction) then relaxed it for up to 12 steps, towards 0.12 eV/Å. Atoms tagged 0 stayed where the potentials put them, and those tagged 2 moved as one body. The undoped stacks' and crystalline oxides' values were calculated beforehand in the DFT code, with the same PAW files. A threshold shift is the vacuum step of a blank, which is the same stack with a layer of HfO₂, less this stack's.", "check_against_measurements": "This method missed its check: for six elements, differences between mean shifts were 0.32 V off, where 0.25 was allowed and predicting no change gives 0.44. That supports a large change's direction, and not its size. The other quantities are unchecked. No measured shift was compared for Ga. No measured shift was compared for Mo.", "limits": "There is no silicon channel, gate metal or fixed charge, and the layer was put at the interface by hand. The potentials have no explicit long-range electrostatics. PET-MAD's energies favour large dipoles more than r²SCAN's do, so it probably exaggerates differences between layers. The slab's free faces can set its gap. The melt's height is fixed by an assumed volume for each oxide, which the added thickness mostly repeats.", "note": "This is one small glass. Its step scatters from glass to glass by 0.6 to 1.2 V, depending on the layer, so only the mean of many is a prediction. A state's shares are as the DFT code divides it among the atoms, and another division would give other shares.", "zero_of_the_shifts": "The blank only adds HfO₂ to HfO₂, which should shift nothing, yet its vacuum step lies 0.26 ± 0.05 V from that of the stack with no layer, for an unknown cause. So the zero of these shifts is unsure by about that much, and those from the blank were mostly more negative than the measured ones.", "threshold_shift_of_all_cells_V": {"mean": 0.204, "standard_error": 0.068, "cells": 126, "mean_from_the_stack_with_no_layer": 0.467}, "r2SCAN": {"vacuum_step_hafnia_less_silica_eV": -0.963, "slab_gap_eV": 2.996, "highest_filled_state_shares": {"O": 0.94, "Si": 0.0, "Hf": 0.03, "Mo": 0.0, "Ga": 0.02}, "lowest_empty_state_shares": {"O": 0.39, "Si": 0.01, "Hf": 0.02, "Mo": 0.55, "Ga": 0.03}, "threshold_shift_V": -0.455, "largest_force_left_eV_per_angstrom": 0.093, "dopants": {"Ga": {"effective_coordination_number": 4.07, "oxygen_bond_angstrom": 1.863, "share_of_its_oxygens_on_Si": 0.35, "share_of_its_oxygens_on_Hf": 0.55}, "Mo": {"effective_coordination_number": 3.71, "oxygen_bond_angstrom": 1.763, "share_of_its_oxygens_on_Si": 0.25, "share_of_its_oxygens_on_Hf": 0.25}}, "Si_O_Si_bridges": 43, "oxygens_on_one_Si": 10, "O_O_bonds": 0}, "structure_from_the_learned_potentials": {"cell_angstrom": [10.5, 10.5, 29.0], "elements": "O O O O O O Si O O O O O Si Si O O Si O O Si O O Si Si O O O Si O Si Si O O O O O Si O O O Si O O Si Si Si O Si Si Si Si Si O O Si Si O O O O O Si O O Si O O O O O O O Hf O Hf Hf O Hf Hf Hf O Hf O O O O O O O Hf Hf O Hf Hf O O O O Hf O O O Hf O O O O Hf O O O O O Hf O O O Hf Hf Hf O Hf O O O Hf Hf O O O O O O O O O O Hf Hf O O O Hf O O O Mo O Ga O Ga O O O O O O O Ga O Ga Ga O Ga O O Mo", "tags": "11011101000011110100001111110101011001101010001011111001111110011000000121112121222212212121211121221121211211122111211112222122112212222121112211111111111111111111111", "positions_angstrom": [[9.783, 7.883, 11.622], [1.793, 2.992, 17.476], [5.738, 10.232, 6.194], [5.674, 6.854, 11.134], [3.829, 6.158, 12.884], [6.019, 10.479, 10.331], [6.43, 6.566, 7.423], [1.649, 6.531, 11.478], [1.25, 0.537, 7.308], [0.655, 1.933, 5.187], [3.642, 8.702, 6.633], [6.142, 5.999, 8.944], [1.783, 1.013, 14.85], [4.858, 6.347, 9.846], [10.046, 1.383, 9.011], [5.522, 0.34, 12.839], [0.728, 7.141, 7.824], [2.308, 1.976, 9.257], [9.621, 7.134, 5.277], [8.644, 1.46, 8.162], [10.139, 5.967, 7.581], [3.02, 0.403, 5.514], [5.006, 7.285, 12.53], [7.123, 0.614, 12.662], [8.639, 8.379, 14.148], [7.198, 1.857, 11.614], [1.484, 9.24, 11.28], [2.812, 5.465, 11.738], [0.461, 9.756, 5.082], [9.121, 8.951, 12.654], [0.999, 1.764, 8.344], [3.768, 5.265, 10.418], [2.16, 6.698, 7.171], [0.792, 7.522, 9.381], [5.008, 2.237, 9.749], [4.944, 6.432, 6.708], [1.363, 0.512, 5.691], [7.544, 2.21, 9.108], [1.272, 1.468, 11.849], [7.773, 0.113, 7.936], [3.742, 1.231, 9.427], [8.379, 9.39, 5.765], [7.046, 1.862, 18.108], [7.14, 9.61, 6.822], [4.124, 10.233, 6.572], [3.674, 7.267, 7.343], [4.628, 8.705, 17.75], [10.28, 2.947, 6.172], [0.794, 7.79, 10.96], [1.195, 10.42, 12.353], [4.864, 10.144, 11.507], [6.469, 1.591, 10.15], [2.115, 4.063, 12.123], [0.056, 8.493, 7.228], [9.87, 8.713, 5.775], [5.061, 8.078, 16.321], [2.097, 10.326, 13.733], [4.367, 8.718, 12.086], [6.156, 7.373, 13.646], [6.225, 8.994, 15.744], [10.177, 10.152, 12.877], [9.252, 5.818, 6.225], [8.962, 2.128, 6.71], [7.801, 9.726, 12.101], [1.295, 2.826, 12.798], [9.746, 4.379, 5.581], [3.961, 7.389, 8.938], [6.796, 8.162, 7.486], [7.65, 5.815, 6.63], [4.055, 0.388, 8.065], [0.745, 3.134, 7.487], [3.582, 0.318, 10.779], [5.21, 6.708, 22.388], [8.719, 4.242, 19.782], [5.004, 0.155, 18.781], [8.656, 5.764, 18.267], [5.209, 2.824, 23.861], [6.921, 8.398, 19.843], [3.46, 4.12, 23.491], [1.677, 0.98, 18.216], [1.71, 2.825, 23.864], [6.961, 9.371, 23.489], [10.46, 0.341, 22.103], [6.96, 2.87, 21.907], [8.281, 6.188, 16.041], [5.212, 8.076, 23.859], [5.21, 0.016, 23.913], [5.135, 9.41, 20.291], [3.458, 2.869, 21.906], [2.075, 5.037, 17.693], [3.46, 9.37, 23.489], [0.198, 9.908, 18.511], [6.958, 4.12, 23.491], [0.129, 3.391, 19.675], [6.869, 9.933, 18.514], [2.726, 0.939, 16.17], [3.46, 0.342, 22.099], [5.267, 3.037, 15.9], [8.708, 6.706, 22.389], [10.463, 8.121, 21.903], [2.879, 9.967, 19.03], [8.491, 1.67, 20.311], [10.46, 9.368, 23.49], [1.769, 1.814, 20.114], [3.461, 5.593, 22.102], [3.8, 8.127, 15.212], [5.276, 1.666, 20.251], [1.71, 6.706, 22.387], [10.234, 1.877, 18.407], [1.966, 4.374, 19.784], [6.975, 6.986, 18.421], [8.71, 8.075, 23.86], [8.71, 0.017, 23.918], [7.019, 3.107, 19.798], [3.786, 1.711, 18.235], [9.848, 7.492, 17.928], [10.461, 2.868, 21.909], [8.669, 0.505, 18.677], [10.316, 8.236, 19.821], [3.613, 3.113, 19.793], [10.275, 3.109, 13.259], [5.211, 1.457, 22.388], [3.461, 8.12, 21.904], [1.71, 5.266, 23.914], [5.21, 5.266, 23.916], [5.281, 5.735, 18.584], [1.71, 1.456, 22.391], [8.711, 2.826, 23.864], [8.811, 6.879, 20.197], [5.349, 4.278, 20.097], [8.706, 5.266, 23.917], [6.958, 5.592, 22.101], [1.626, 7.43, 20.229], [6.964, 8.121, 21.904], [1.71, 8.075, 23.858], [6.962, 0.344, 22.101], [1.711, 0.016, 23.916], [3.467, 8.145, 19.711], [10.459, 4.12, 23.493], [1.125, 9.19, 16.001], [5.2, 6.948, 20.245], [8.714, 9.483, 20.072], [8.712, 1.458, 22.392], [10.458, 5.593, 22.103], [7.819, 0.846, 14.14], [8.49, 3.16, 15.781], [7.582, 6.256, 14.402], [0.044, 4.915, 18.2], [9.443, 2.219, 14.624], [8.716, 5.733, 13.297], [4.818, 4.862, 15.37], [3.335, 6.542, 18.434], [6.94, 4.465, 17.944], [1.486, 6.506, 16.266], [5.268, 6.425, 16.438], [4.006, 4.189, 18.044], [3.081, 4.505, 15.726], [1.245, 7.528, 13.743], [3.5, 2.747, 16.563], [6.362, 4.896, 14.366], [10.104, 8.982, 16.944], [6.955, 3.028, 16.64], [8.757, 10.128, 16.629], [7.742, 9.724, 15.17], [2.207, 2.397, 14.092], [0.235, 1.112, 15.301], [1.984, 7.816, 15.222]]}, "structure_after_r2SCAN": {"cell_angstrom": [10.5, 10.5, 29.0], "elements": "O O O O O O Si O O O O O Si Si O O Si O O Si O O Si Si O O O Si O Si Si O O O O O Si O O O Si O O Si Si Si O Si Si Si Si Si O O Si Si O O O O O Si O O Si O O O O O O O Hf O Hf Hf O Hf Hf Hf O Hf O O O O O O O Hf Hf O Hf Hf O O O O Hf O O O Hf O O O O Hf O O O O O Hf O O O Hf Hf Hf O Hf O O O Hf Hf O O O O O O O O O O Hf Hf O O O Hf O O O Mo O Ga O Ga O O O O O O O Ga O Ga Ga O Ga O O Mo", "tags": "11011101000011110100001111110101011001101010001011111001111110011000000121112121222212212121211121221121211211122111211112222122112212222121112211111111111111111111111", "positions_angstrom": [[9.838, 8.036, 11.636], [1.876, 3.29, 17.489], [5.738, 10.232, 6.194], [5.714, 6.98, 11.11], [3.909, 6.302, 12.909], [6.064, 10.579, 10.343], [6.43, 6.566, 7.423], [1.72, 6.673, 11.515], [1.25, 0.537, 7.308], [0.655, 1.933, 5.187], [3.642, 8.702, 6.633], [6.142, 5.999, 8.944], [1.879, 1.188, 14.9], [4.889, 6.4, 9.862], [10.048, 1.375, 9.008], [5.596, 0.462, 12.854], [0.728, 7.141, 7.824], [2.315, 1.989, 9.237], [9.621, 7.134, 5.277], [8.644, 1.46, 8.162], [10.139, 5.967, 7.581], [3.02, 0.403, 5.514], [5.086, 7.418, 12.525], [7.187, 0.79, 12.661], [8.692, 8.583, 14.161], [7.186, 2.02, 11.591], [1.538, 9.364, 11.288], [2.874, 5.598, 11.787], [0.461, 9.756, 5.082], [9.198, 9.125, 12.663], [0.999, 1.764, 8.344], [3.824, 5.332, 10.479], [2.16, 6.698, 7.171], [0.807, 7.559, 9.387], [5.018, 2.305, 9.685], [4.944, 6.432, 6.708], [1.363, 0.512, 5.691], [7.56, 2.254, 9.075], [1.368, 1.591, 11.874], [7.773, 0.113, 7.936], [3.762, 1.273, 9.408], [8.379, 9.39, 5.765], [7.179, 2.206, 18.168], [7.14, 9.61, 6.822], [4.124, 10.233, 6.572], [3.674, 7.267, 7.343], [4.725, 9.0, 17.775], [10.28, 2.947, 6.172], [0.845, 7.907, 10.964], [1.291, 10.546, 12.384], [4.924, 10.263, 11.531], [6.478, 1.691, 10.134], [2.168, 4.206, 12.163], [0.056, 8.493, 7.228], [9.87, 8.713, 5.775], [5.134, 8.355, 16.347], [2.184, 10.481, 13.784], [4.425, 8.841, 12.096], [6.26, 7.553, 13.6], [6.312, 9.219, 15.723], [10.278, 10.293, 12.921], [9.252, 5.818, 6.225], [8.962, 2.128, 6.71], [7.908, 9.93, 12.085], [1.373, 2.954, 12.817], [9.746, 4.379, 5.581], [3.961, 7.389, 8.938], [6.796, 8.162, 7.486], [7.65, 5.815, 6.63], [4.055, 0.388, 8.065], [0.745, 3.134, 7.487], [3.636, 0.419, 10.799], [5.294, 7.071, 22.445], [8.8, 4.59, 19.839], [5.068, 0.468, 18.84], [8.753, 6.099, 18.323], [5.294, 3.187, 23.918], [7.0, 8.736, 19.895], [3.544, 4.483, 23.548], [1.756, 1.308, 18.276], [1.794, 3.188, 23.92], [7.046, 9.734, 23.546], [10.544, 0.704, 22.16], [7.044, 3.233, 21.964], [8.376, 6.492, 16.12], [5.297, 8.439, 23.916], [5.294, 0.379, 23.97], [5.206, 9.735, 20.342], [3.542, 3.232, 21.963], [2.156, 5.334, 17.72], [3.544, 9.734, 23.546], [0.283, 10.241, 18.563], [7.042, 4.483, 23.548], [0.206, 3.72, 19.73], [6.936, 10.271, 18.565], [2.826, 1.193, 16.219], [3.544, 0.705, 22.156], [5.368, 3.312, 15.981], [8.792, 7.069, 22.446], [10.548, 8.484, 21.96], [2.964, 10.273, 19.058], [8.58, 2.012, 20.365], [10.545, 9.731, 23.547], [1.857, 2.146, 20.168], [3.546, 5.956, 22.159], [3.878, 8.378, 15.236], [5.362, 2.005, 20.297], [1.794, 7.069, 22.444], [10.32, 2.207, 18.468], [2.048, 4.694, 19.815], [7.064, 7.31, 18.489], [8.795, 8.438, 23.917], [8.794, 0.38, 23.975], [7.11, 3.445, 19.852], [3.859, 2.034, 18.295], [9.952, 7.816, 17.987], [10.545, 3.231, 21.966], [8.745, 0.839, 18.731], [10.398, 8.576, 19.882], [3.706, 3.451, 19.848], [10.354, 3.23, 13.269], [5.296, 1.82, 22.445], [3.546, 8.482, 21.961], [1.794, 5.629, 23.971], [5.294, 5.629, 23.973], [5.361, 6.065, 18.633], [1.794, 1.819, 22.448], [8.796, 3.189, 23.921], [8.906, 7.228, 20.257], [5.442, 4.621, 20.148], [8.791, 5.629, 23.974], [7.043, 5.955, 22.158], [1.705, 7.76, 20.289], [7.048, 8.484, 21.96], [1.794, 8.438, 23.915], [7.047, 0.707, 22.158], [1.795, 0.379, 23.973], [3.538, 8.46, 19.756], [10.543, 4.483, 23.55], [1.251, 9.445, 16.077], [5.276, 7.288, 20.29], [8.793, 9.822, 20.117], [8.796, 1.821, 22.449], [10.542, 5.956, 22.16], [7.902, 1.048, 14.128], [8.584, 3.384, 15.785], [7.704, 6.518, 14.468], [0.131, 5.219, 18.241], [9.526, 2.4, 14.663], [8.87, 5.938, 13.425], [4.928, 5.125, 15.441], [3.407, 6.859, 18.472], [7.033, 4.791, 17.973], [1.58, 6.75, 16.246], [5.354, 6.709, 16.487], [4.088, 4.508, 18.099], [3.188, 4.759, 15.75], [1.31, 7.809, 13.748], [3.583, 3.018, 16.597], [6.485, 5.161, 14.464], [10.215, 9.306, 17.001], [7.069, 3.343, 16.688], [8.825, 10.392, 16.665], [7.838, 9.956, 15.198], [2.3, 2.546, 14.101], [0.329, 1.3, 15.348], [2.059, 8.081, 15.225]]}, "run_times": ["melt and quench of 2 cells with the learned potential PET-MAD, 64 runs (167 atoms): 2,276 to 6,122 s each on 4 vCPUs (AMD EPYC, Intel Xeon).", "r²SCAN relaxation, 128 runs (167 atoms): 87 to 890 s each on 16 vCPUs (AMD EPYC, Intel Xeon).", "HSE06 single point, 4 runs (167 atoms): 673 to 1,024 s each on 16 vCPUs (AMD EPYC, Intel Xeon)."]}